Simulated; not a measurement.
{"material": "AuCu on AlGaN₂(10-10)", "family": "contacts to nitride semiconductors", "design": {"semiconductor": "AlGaN2", "face": "(10-10)", "contact": "AuCu"}, "name": "AuCu on AlGaN₂(10-10)", "semiconductor": "AlGaN2", "semiconductor_face": "(10-10)", "contact": "AuCu", "contact_structure": "relaxed from COD 9004223", "contact_space_group": "P4/mmm", "spin": "none, so any magnetic order is left out", "terminating_element": null, "segregated_element": null, "method": "Periodic cells of alternating semiconductor and contact, each with two interfaces and its own orientation of the contact, which takes the strain. The learned potential PET-MAD chose each cell's endings and arrangement. Our DFT code then relaxed all but the semiconductor's middle in r²SCAN (PAW, 480 eV). A barrier joins r²SCAN's Fermi level to the bulk's HSE06 band edges through the electrostatic potential in that middle, with spin–orbit coupling in the valence edge. It is the named face's, and the interface energy is the mean of that face's and the opposite one's. The interface energy is against the bulk semiconductor and the strained contact, whose strain energy is the learned potential's, at the chemical potentials given, which are in the middle of any range that is left free, and against the pure element for any added atoms. That with no reservoir has each cell at the potentials that favour it least, of those that the two crystals allow with the difference between the two mixed elements held as given. A relaxation has settled once its forces are under 0.12 eV/Å and the next step promises under 0.03 eV, or once they are under 0.35 eV/Å and two steps have gained under 0.03 eV.", "check_against_measurements": {"summary": "This method failed its comparison with measurements on such contacts. Against published electron barriers of 13 contacts on GaN and AlN, it was 1.16 eV off (root mean square), though studies of n-type and p-type layers differ by more than that among themselves. Within one study, the difference between two contacts was 1.00 eV off, which is worse than the 0.42 eV of predicting none. AlGaN₂, BN, most compounds and interface energies are unchecked. That comparison came before the search was made to favour stoichiometric faces, and a rerun of most of its cases was still worse than predicting none. The calculated gaps of GaN and AlN are 3.15 and 5.61 eV, against a measured 3.43 (Liu et al., MRS Proceedings) and 6.02 (Physical Review B 82, 075208, 2010). So these values are this method's, and aren't known to be a real contact's.", "properties": {}}, "notes": ["with one cell, the barrier is that of the arrangement found, and another search could give a different one", "this face is nonpolar, but the ordered crystal's two sides differ, so the barrier is one side's, and is rough, as the potential's slope in the semiconductor's middle is followed in a straight line to the face", "every interface is clean and at 0 K; the search lets the outer 3 to 4 Å of each crystal mix, which for a reactive metal can take up most or all of the contact, as that may be only 11 Å thick", "the search is short and can miss the lowest arrangement, and the barriers have no image lowering or band bending", "the k-mesh is shifted to leave out the zone's centre, so states at a band's very edge aren't sampled; a negative barrier means that the Fermi level lies in the band, and its size is rough", "VASP supplied the band edges' small steps from the k-mesh to the true extrema, and the spin–orbit shift", "the two mixed elements' chemical potentials differ as the energies of formation of AlN and GaN do, or as nearly as the contact allows", "in choosing the cells, any more or less N than a stoichiometric face has was priced at whichever end of the semiconductor's range of chemical potentials favours it least", "AlGaN₂ is an ordered crystal, which stands for the alloy with equal parts"], "electron_barrier_eV": 2.14, "hole_barrier_eV": 2.05, "hse06_band_gap_eV": 4.18, "interface_energy_J_per_m2": 1.93, "interface_energy_with_no_reservoir_J_per_m2": 1.94, "values_are": "means over the cells", "cells_without_a_result": 0, "barrier_standard_error_eV": 0.27, "barrier_standard_error_is": "from the 0.27 eV by which such a contact's cells usually scatter", "chemical_potentials_against_the_elements_eV": {"Al": -2.6, "Ga": -0.65, "N": -0.65, "Au": -0.06, "Cu": -0.06}, "cells": [{"contact_face": "(100)", "contact_strains_percent": [6.1, 0.1], "area_angstrom2": 64.1, "formula": "Al36Au24Cu23Ga36N72", "electron_barrier_eV": 2.14, "hole_barrier_eV": 2.05, "interface_energy_J_per_m2": 1.93, "rough_electron_barrier_at_the_opposite_face_eV": 2.13, "k_mesh": [4, 4, 1], "largest_force_eV_per_angstrom": 0.081, "relaxation_settled": true, "thickest_mixed_layer_angstrom": 0.0, "contact_atoms": 47, "contact_atoms_over_3.6_angstrom_from_the_semiconductors": 30, "structure_from_the_learned_potential": {"lattice_angstrom": [[3.145, 5.098, 0.0], [-9.436, 5.098, 0.0], [-3.791, -0.235, 36.143]], "species": ["Cu", "Cu", "Cu", "Cu", "Cu", "Cu", "Au", "Au", "Au", "Au", "Au", "Au", "Cu", "Cu", "N", "N", "Al", "Al", "N", "Al", "Al", "N", "Ga", "N", "Ga", "N", "N", "Ga", "N", "Ga", "N", "Al", "Al", "Al", "Al", "N", "N", "N", "N", "N", "N", "N", "Ga", "Ga", "Ga", "Ga", "Al", "N", "Al", "N", "Al", "N", "Al", "N", "Ga", "N", "Ga", "N", "Ga", "N", "Ga", "N", "Al", "N", "Al", "N", "Al", "N", "Al", "N", "Ga", "N", "Ga", "N", "Ga", "N", "Ga", "N", "Al", "N", "Al", "N", "Al", "N", "Al", "N", "Ga", "N", "Ga", "N", "Ga", "N", "Ga", "N", "Al", "N", "Al", "N", "Al", "N", "Al", "N", "Ga", "N", "Ga", "N", "Ga", "N", "Ga", "N", "Al", "N", "Al", "N", "Al", "N", "Al", "N", "Ga", "N", "Ga", "N", "Ga", "N", "Ga", "N", "Al", "Al", "Al", "Al", "N", "N", "N", "N", "N", "N", "N", "N", "Ga", "Ga", "Ga", "Ga", "Al", "Al", "Al", "N", "Al", "N", "N", "N", "N", "N", "Ga", "N", "N", "Ga", "Ga", "Ga", "Cu", "Cu", "Cu", "Au", "Au", "Au", "Au", "Au", "Au", "Cu", "Cu", "Cu", "Cu", "Cu", "Cu", "Au", "Au", "Au", "Au", "Au", "Au", "Cu", "Cu", "Cu", "Cu", "Cu", "Cu", "Au", "Au", "Au", "Au", "Au", "Au"], "cartesian_positions_angstrom": [[-6.331, 8.68, -15.445], [-3.244, 7.004, -15.344], [-1.771, 2.685, -15.216], [-0.066, 5.375, -15.127], [-7.702, 6.55, -14.958], [-4.827, 3.84, -14.755], [-2.46, 4.971, -13.84], [-7.447, 4.323, -13.804], [-0.671, 0.52, -13.789], [-5.224, 6.068, -13.653], [0.208, 3.256, -13.594], [-3.336, 1.935, -13.243], [-6.593, 8.145, -13.151], [-2.946, 7.356, -12.974], [-3.161, 3.194, -11.36], [0.015, 3.28, -11.374], [-3.149, 5.062, -11.302], [-6.282, 5.064, -11.302], [-3.142, 8.306, -11.304], [-0.003, 5.133, -11.281], [-6.294, 10.164, -11.268], [-6.294, 8.318, -11.261], [-1.559, 2.576, -10.511], [-7.86, 5.7, -10.465], [-7.882, 7.655, -10.464], [1.58, 5.716, -10.444], [-4.715, 5.672, -10.433], [-4.717, 7.631, -10.45], [-1.585, 5.685, -10.42], [-1.569, 7.649, -10.425], [-1.57, 3.206, -8.654], [-7.861, 5.1, -8.614], [1.572, 5.105, -8.606], [-4.717, 5.097, -8.595], [-1.574, 5.093, -8.596], [1.56, 3.213, -8.634], [-4.716, 8.306, -8.627], [-4.715, 3.21, -8.61], [0.002, 0.583, -7.724], [-6.294, 5.685, -7.722], [0.001, 5.68, -7.717], [-3.146, 5.68, -7.712], [-6.296, 7.653, -7.724], [-3.136, 2.548, -7.721], [-0.005, 2.55, -7.722], [-3.148, 7.647, -7.711], [-3.145, 5.104, -5.893], [-3.143, 3.21, -5.905], [0.001, 5.105, -5.895], [-0.002, 3.21, -5.906], [-6.291, 5.108, -5.898], [-3.146, 8.312, -5.9], [0.001, 0.008, -5.898], [-6.292, 8.309, -5.906], [-4.718, 2.55, -4.994], [-1.573, 5.681, -4.994], [-1.573, 2.55, -4.994], [1.573, 5.681, -4.994], [-4.718, 7.647, -4.994], [-4.718, 5.681, -4.994], [1.573, 2.55, -4.994], [-7.864, 5.681, -4.994], [-1.573, 5.109, -3.178], [-1.573, 3.217, -3.178], [1.573, 5.109, -3.178], [1.573, 3.217, -3.178], [-4.718, 5.109, -3.178], [-4.718, 3.217, -3.178], [-7.864, 5.109, -3.178], [-4.718, 8.314, -3.178], [-3.145, 2.55, -2.27], [0.0, 5.681, -2.27], [0.0, 2.55, -2.27], [0.0, 0.584, -2.27], [-3.145, 7.647, -2.27], [-3.145, 5.681, -2.27], [-6.291, 7.647, -2.27], [-6.291, 5.681, -2.27], [0.0, 5.109, -0.454], [0.0, 3.217, -0.454], [0.0, 0.012, -0.454], [-6.291, 8.314, -0.454], [-3.145, 5.109, -0.454], [-3.145, 3.217, -0.454], [-6.291, 5.109, -0.454], [-3.145, 8.314, -0.454], [-1.573, 2.55, 0.454], [1.573, 5.681, 0.454], [1.573, 2.55, 0.454], [-7.864, 5.681, 0.454], [-4.718, 2.55, 0.454], [-1.573, 5.681, 0.454], [-4.718, 7.647, 0.454], [-4.718, 5.681, 0.454], [1.573, 5.109, 2.27], [1.573, 3.217, 2.27], [-7.864, 5.109, 2.27], [-4.718, 8.314, 2.27], [-1.573, 5.109, 2.27], [-1.573, 3.217, 2.27], [-4.718, 5.109, 2.27], [-4.718, 3.217, 2.27], [0.0, 2.55, 3.178], [0.0, 0.584, 3.178], [-6.291, 7.647, 3.178], [-6.291, 5.681, 3.178], [-3.145, 2.55, 3.178], [0.0, 5.681, 3.178], [-3.145, 7.647, 3.178], [-3.145, 5.681, 3.178], [0.0, 0.012, 4.994], [-6.291, 8.314, 4.994], [-6.291, 5.109, 4.994], [-3.145, 8.314, 4.994], [0.0, 5.109, 4.994], [0.0, 3.217, 4.994], [-3.145, 5.109, 4.994], [-3.145, 3.217, 4.994], [1.573, 2.551, 5.904], [-7.863, 5.685, 5.898], [-4.718, 7.652, 5.908], [-4.719, 5.688, 5.9], [-1.57, 2.55, 5.899], [1.571, 5.685, 5.896], [-4.72, 2.556, 5.9], [-1.573, 5.688, 5.888], [-1.573, 5.112, 7.688], [1.57, 5.114, 7.704], [-7.86, 5.112, 7.709], [-4.719, 5.125, 7.712], [-4.716, 3.229, 7.725], [1.573, 3.219, 7.733], [-1.567, 3.215, 7.729], [-4.718, 8.313, 7.743], [-3.13, 5.706, 8.583], [-0.001, 0.592, 8.589], [-0.017, 5.683, 8.594], [-6.295, 5.678, 8.623], [-3.148, 2.542, 8.602], [0.008, 2.548, 8.634], [-6.297, 7.634, 8.635], [-3.134, 7.664, 8.638], [-3.115, 5.158, 10.387], [-6.304, 10.214, 10.396], [-0.025, 5.122, 10.418], [-3.136, 3.271, 10.434], [-6.295, 5.125, 10.463], [-6.313, 8.319, 10.477], [0.011, 3.241, 10.502], [-3.113, 8.335, 10.508], [1.555, 5.751, 11.141], [-4.693, 5.743, 11.192], [-1.583, 2.545, 11.256], [-7.893, 5.7, 11.272], [-1.57, 5.747, 11.296], [-4.714, 7.641, 11.337], [-1.524, 7.653, 11.361], [-7.864, 7.622, 11.435], [-8.352, 4.608, 12.832], [-4.018, 5.095, 12.866], [1.051, 5.737, 12.987], [-1.494, 5.401, 13.682], [1.944, 3.531, 13.844], [-3.127, 2.895, 13.867], [-4.761, 7.35, 13.959], [0.063, 1.521, 14.037], [-6.127, 4.508, 14.059], [-3.786, 5.079, 15.335], [-2.272, 7.487, 15.306], [0.82, 5.886, 15.384], [-0.748, 3.49, 15.37], [-5.41, 9.434, 15.409], [-7.021, 6.644, 15.443], [0.015, 1.278, 16.805], [-6.169, 4.584, 16.796], [-3.078, 2.938, 16.817], [1.662, 3.792, 16.728], [-4.645, 7.158, 16.746], [-1.502, 5.498, 16.694], [-5.427, 9.288, 18.129], [-2.292, 7.574, 18.136], [0.833, 5.934, 18.21], [-7.018, 6.748, 18.149], [-3.844, 5.058, 18.172], [-0.726, 3.381, 18.151], [0.102, 1.157, 19.591], [-6.243, 4.575, 19.537], [-3.18, 2.984, 19.709], [1.702, 3.834, 19.554], [-4.669, 7.152, 19.564], [-1.513, 5.512, 19.519]]}, "structure_relaxed_in_r2scan": {"lattice_angstrom": [[3.145, 5.098, 0.0], [-9.436, 5.098, 0.0], [-3.814, -0.28, 36.235]], "species": ["Cu", "Cu", "Cu", "Cu", "Cu", "Cu", "Au", "Au", "Au", "Au", "Au", "Au", "Cu", "Cu", "N", "N", "Al", "Al", "N", "Al", "Al", "N", "Ga", "N", "Ga", "N", "N", "Ga", "N", "Ga", "N", "Al", "Al", "Al", "Al", "N", "N", "N", "N", "N", "N", "N", "Ga", "Ga", "Ga", "Ga", "Al", "N", "Al", "N", "Al", "N", "Al", "N", "Ga", "N", "Ga", "N", "Ga", "N", "Ga", "N", "Al", "N", "Al", "N", "Al", "N", "Al", "N", "Ga", "N", "Ga", "N", "Ga", "N", "Ga", "N", "Al", "N", "Al", "N", "Al", "N", "Al", "N", "Ga", "N", "Ga", "N", "Ga", "N", "Ga", "N", "Al", "N", "Al", "N", "Al", "N", "Al", "N", "Ga", "N", "Ga", "N", "Ga", "N", "Ga", "N", "Al", "N", "Al", "N", "Al", "N", "Al", "N", "Ga", "N", "Ga", "N", "Ga", "N", "Ga", "N", "Al", "Al", "Al", "Al", "N", "N", "N", "N", "N", "N", "N", "N", "Ga", "Ga", "Ga", "Ga", "Al", "Al", "Al", "N", "Al", "N", "N", "N", "N", "N", "Ga", "N", "N", "Ga", "Ga", "Ga", "Cu", "Cu", "Cu", "Au", "Au", "Au", "Au", "Au", "Au", "Cu", "Cu", "Cu", "Cu", "Cu", "Cu", "Au", "Au", "Au", "Au", "Au", "Au", "Cu", "Cu", "Cu", "Cu", "Cu", "Cu", "Au", "Au", "Au", "Au", "Au", "Au"], "cartesian_positions_angstrom": [[-6.316, 8.718, -15.473], [-3.251, 7.064, -15.372], [-1.789, 2.726, -15.254], [-0.041, 5.45, -15.137], [-7.665, 6.65, -14.933], [-4.778, 3.787, -14.635], [-2.465, 5.024, -13.849], [-7.427, 4.35, -13.876], [-0.686, 0.559, -13.774], [-5.24, 6.11, -13.712], [0.176, 3.29, -13.589], [-3.27, 1.984, -13.206], [-6.57, 8.21, -13.152], [-2.982, 7.402, -12.984], [-3.162, 3.18, -11.302], [0.014, 3.3, -11.344], [-3.147, 5.042, -11.312], [-6.282, 5.057, -11.325], [-3.139, 8.303, -11.279], [0.003, 5.143, -11.258], [-6.302, 10.18, -11.285], [-6.294, 8.335, -11.252], [-1.548, 2.584, -10.489], [-7.859, 5.7, -10.479], [-7.881, 7.661, -10.473], [1.586, 5.723, -10.42], [-4.717, 5.664, -10.442], [-4.723, 7.63, -10.457], [-1.591, 5.677, -10.412], [-1.576, 7.64, -10.41], [-1.566, 3.204, -8.63], [-7.861, 5.098, -8.63], [1.574, 5.102, -8.605], [-4.72, 5.095, -8.607], [-1.576, 5.09, -8.594], [1.563, 3.208, -8.628], [-4.717, 8.302, -8.625], [-4.717, 3.206, -8.594], [0.007, 0.579, -7.722], [-6.295, 5.681, -7.726], [0.001, 5.678, -7.712], [-3.15, 5.678, -7.711], [-6.295, 7.648, -7.725], [-3.136, 2.544, -7.715], [0.0, 2.545, -7.717], [-3.152, 7.643, -7.708], [-3.147, 5.103, -5.894], [-3.143, 3.21, -5.9], [0.0, 5.103, -5.894], [-0.0, 3.209, -5.902], [-6.293, 5.107, -5.901], [-3.146, 8.311, -5.897], [0.002, 0.006, -5.899], [-6.292, 8.307, -5.906], [-4.718, 2.55, -4.994], [-1.573, 5.681, -4.994], [-1.573, 2.55, -4.994], [1.573, 5.681, -4.994], [-4.718, 7.647, -4.994], [-4.718, 5.681, -4.994], [1.573, 2.55, -4.994], [-7.864, 5.681, -4.994], [-1.573, 5.109, -3.178], [-1.573, 3.217, -3.178], [1.573, 5.109, -3.178], [1.573, 3.217, -3.178], [-4.718, 5.109, -3.178], [-4.718, 3.217, -3.178], [-7.864, 5.109, -3.178], [-4.718, 8.314, -3.178], [-3.145, 2.55, -2.27], [0.0, 5.681, -2.27], [0.0, 2.55, -2.27], [0.0, 0.584, -2.27], [-3.145, 7.647, -2.27], [-3.145, 5.681, -2.27], [-6.291, 7.647, -2.27], [-6.291, 5.681, -2.27], [0.0, 5.109, -0.454], [0.0, 3.217, -0.454], [0.0, 0.012, -0.454], [-6.291, 8.314, -0.454], [-3.145, 5.109, -0.454], [-3.145, 3.217, -0.454], [-6.291, 5.109, -0.454], [-3.145, 8.314, -0.454], [-1.573, 2.55, 0.454], [1.573, 5.681, 0.454], [1.573, 2.55, 0.454], [-7.864, 5.681, 0.454], [-4.718, 2.55, 0.454], [-1.573, 5.681, 0.454], [-4.718, 7.647, 0.454], [-4.718, 5.681, 0.454], [1.573, 5.109, 2.27], [1.573, 3.217, 2.27], [-7.864, 5.109, 2.27], [-4.718, 8.314, 2.27], [-1.573, 5.109, 2.27], [-1.573, 3.217, 2.27], [-4.718, 5.109, 2.27], [-4.718, 3.217, 2.27], [0.0, 2.55, 3.178], [0.0, 0.584, 3.178], [-6.291, 7.647, 3.178], [-6.291, 5.681, 3.178], [-3.145, 2.55, 3.178], [0.0, 5.681, 3.178], [-3.145, 7.647, 3.178], [-3.145, 5.681, 3.178], [0.0, 0.012, 4.994], [-6.291, 8.314, 4.994], [-6.291, 5.109, 4.994], [-3.145, 8.314, 4.994], [0.0, 5.109, 4.994], [0.0, 3.217, 4.994], [-3.145, 5.109, 4.994], [-3.145, 3.217, 4.994], [1.573, 2.548, 5.906], [-7.863, 5.683, 5.895], [-4.718, 7.649, 5.908], [-4.72, 5.688, 5.892], [-1.569, 2.545, 5.896], [1.572, 5.682, 5.892], [-4.721, 2.552, 5.896], [-1.572, 5.688, 5.879], [-1.573, 5.106, 7.678], [1.57, 5.105, 7.701], [-7.865, 5.107, 7.708], [-4.724, 5.119, 7.705], [-4.72, 3.223, 7.72], [1.571, 3.21, 7.738], [-1.562, 3.209, 7.723], [-4.723, 8.308, 7.743], [-3.133, 5.702, 8.555], [-0.004, 0.585, 8.584], [-0.014, 5.675, 8.574], [-6.299, 5.673, 8.608], [-3.146, 2.532, 8.588], [0.005, 2.538, 8.646], [-6.298, 7.627, 8.648], [-3.14, 7.654, 8.636], [-3.114, 5.15, 10.358], [-6.308, 10.205, 10.397], [-0.03, 5.114, 10.402], [-3.134, 3.263, 10.401], [-6.301, 5.114, 10.451], [-6.311, 8.305, 10.487], [0.004, 3.23, 10.511], [-3.128, 8.322, 10.504], [1.546, 5.751, 11.122], [-4.691, 5.719, 11.148], [-1.599, 2.541, 11.278], [-7.894, 5.696, 11.251], [-1.572, 5.753, 11.238], [-4.717, 7.611, 11.365], [-1.52, 7.641, 11.311], [-7.871, 7.614, 11.453], [-8.324, 4.64, 12.856], [-4.024, 5.15, 12.87], [1.073, 5.714, 12.988], [-1.497, 5.451, 13.667], [1.981, 3.523, 13.864], [-3.089, 2.909, 13.79], [-4.728, 7.397, 13.981], [0.077, 1.544, 14.046], [-6.12, 4.605, 14.11], [-3.736, 5.1, 15.324], [-2.261, 7.508, 15.264], [0.795, 5.899, 15.374], [-0.744, 3.544, 15.349], [-5.371, 9.486, 15.45], [-7.04, 6.652, 15.533], [-0.054, 1.314, 16.81], [-6.092, 4.584, 16.84], [-3.075, 2.957, 16.814], [1.656, 3.816, 16.744], [-4.62, 7.17, 16.77], [-1.495, 5.538, 16.725], [-5.401, 9.326, 18.11], [-2.316, 7.564, 18.216], [0.795, 5.944, 18.253], [-7.038, 6.744, 18.186], [-3.8, 5.089, 18.221], [-0.722, 3.422, 18.2], [0.086, 1.166, 19.609], [-6.222, 4.599, 19.604], [-3.208, 2.989, 19.775], [1.69, 3.836, 19.574], [-4.709, 7.201, 19.61], [-1.519, 5.506, 19.608]]}}], "run_times": ["structure search with the learned potential PET-MAD (191 atoms): 840 s on 16 vCPUs (AMD EPYC).", "r²SCAN relaxation in our DFT code (191 atoms): 845 s on 16 vCPUs (Intel Xeon).", "r²SCAN single point in our DFT code (191 atoms): 2,481 s on 16 vCPUs (Intel Xeon)."]}